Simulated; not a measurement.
{"step": "H in the O vacancy → the vacancy + H on a nearby anion, in a cell of charge +1", "site": "a vacancy of O", "place": "4.8 Å into the amorphous Al₂O₃ from interface 1, the Ga face, (0001), of GaN under Al₂O₃", "stack": "Al₂O₃ on GaN(0001)", "series": ["the reactions of one O vacancy (at O207, a vacancy of O) in a stack of Al₂O₃ on GaN(0001), by the reagent", "the step H in the O vacancy → the vacancy + H on a nearby anion, in a cell of charge +1, at the O vacancy of amorphous Al₂O₃ in a stack of Al₂O₃ on GaN(0001), by its depth at interface 1, the Ga face, (0001), of GaN under Al₂O₃", "H in the O vacancy → the vacancy + H on a nearby anion, in a cell of charge +1, at the vacancy that O207 leaves in a stack of Al₂O₃ on Al₀.₂₅Ga₀.₇₅N(0001), and in stacks of the same bonding, by the channel's share of Al"], "model": "The clean cell has 285 atoms and is 11.5 × 11.5 Å in the plane. It repeats 13 Å of GaN and 11 Å of amorphous Al₂O₃, with no vacuum. The cell is a periodic stack of 13 Å of GaN(0001), at its own r²SCAN lattice in the plane, and 11 Å of amorphous Al₂O₃, of about 3.2 g/cm³. The channel's two faces have 14 Ga–O, 12 N–Al, 3 N–H and 1 Ga–H bonds. The film has just enough oxygen to close every shell. The learned potentials NEP89 and PET-MAD melted the film and cooled it over about 110 ps, with restraints that kept the faces' chosen bonds, the layers and a small dipole, and hindered its crystallising. It was chosen from several such quenches for a clean gap and a weak field in the channel, in r²SCAN. r²SCAN made and undid 24 defects in it, to let it settle, and relaxed its atoms and its period. A real interface has many local structures, and this is only one model. The disorder of so small a cell leaves a built-in field of about 0.9 V/nm in the film, in HSE06, which shifts its levels with depth. The Al₂O₃ has partly ordered, following the crystal, with its O in five planes, so it is no true glass, though its band edges are taken as the glass's.", "method": "Plane-wave PAW DFT in our DFT code, with waves that fade out about a cutoff of 510 eV and end at 561, the one k-point (¼, ¼, ¼) and 0.01 eV of Gaussian smearing. A model of springs sketched routes for this step, with its possible partners and the sides from which they meet. A learned potential followed those, and proposed 4 routes. The meta-GGA r²SCAN took a single point at each one's top, and relaxed the ends of each, with all atoms free in a fixed lattice. It ran a climbing-image nudged elastic band of five inner images on 2 of them, and the one with about the lowest top is given, with a preference for the named bonds and for low ends. The screened hybrid HSE06 then relaxed that route's ends and band again. The values in the double range-separated hybrid HISS are single points on HSE06's structures. A charge's periodic images are removed by this study's own solution of Komsa and Pasquarello's model for layered dielectrics. A band edge is the bulk's in the same functional, lined up by the potential in its layer. Every functional's start, top and end were solved with a search for lower electronic states. This is one step at one site of one model, and another mechanism can be lower. The energies have no vibrations, tunnelling or temperature.", "known_errors": "Against 10 measured activation energies of H₂'s reaction with dangling bonds and of the H's loss, with zero-point terms, HSE06 was 0.35 eV off on average (16% of their size). That missed our marks, but beat predicting no change between like cases. The others' mean misses were: HISS 0.36 eV (17%), r²SCAN 0.39 eV (18%). At the Si and Ge of a channel, its barriers counted from H₂ in the gas were on average 0.33 eV too low (21%), and its energies to free an H atom 0.48 eV too high (18%). Some of the measured barriers count from H₂ dissolved in the oxide, which could move that first error by 0.1 eV (6%) either way. Those are all in Si, SiGe, SiC or SiO₂, and no other material's, passivant's or step's energy was checked. In 162 cases drawn at random, a wider search from another seed found a top over 0.1 eV lower in r²SCAN for 11, by up to 1.05 eV (65% of its barrier). In 124 cases, VASP's r²SCAN barrier on the same structures differed by 0.01 eV on average (0.9%).", "conventions": "The reaction energy is the end's less the start's. Each is this route's own local minimum, with the reactants or the products side by side, and their lowest form can lie well under it. Atoms keep their numbers in the clean stack, but for added ones and the site's own H, which follow those, and z runs across the layers. Each near atom is given in one periodic image, so a bond may cross the cell's edge. An IAO charge is an atom's charge in our DFT code's intrinsic atomic orbitals. This thin cell's gap is wider than the bulk's, so it can hold a carrier on atoms that it would leave in a thick layer.", "bonds_in_HSE06": {"broken": ["Al174–O177", "Al174–H286", "Al218–H286", "Al228–O278"], "formed": ["O155–Al228", "Al174–Al218", "O177–Al200", "O278–H286"]}, "barrier_eV": {"HSE06": 2.03, "HISS": 2.32, "r²SCAN": 2.05}, "reverse_barrier_eV": {"HSE06": 1.28, "HISS": 1.41, "r²SCAN": 1.12}, "reaction_energy_eV": {"HSE06": 0.75, "HISS": 0.91, "r²SCAN": 0.94}, "agreement_of_the_functionals": {"spread_of_the_barrier": "0.29 eV, or 14% of HSE06's barrier", "all_give_the_reaction_energy_one_sign": true}, "paths": {"HSE06": {"distance_along_it_angstrom": [0.0, 0.6, 1.18, 1.79, 2.35, 2.85, 3.43], "uncorrected_energy_eV": [0.0, 0.09, 0.74, 2.04, 1.17, 0.87, 0.75], "lengths_angstrom": {"O155–Al228": [2.51, 2.18, 2.07, 1.96, 1.92, 1.91, 1.95], "Al174–O177": [2.06, 2.05, 2.13, 2.21, 2.33, 2.52, 2.85], "Al174–Al218": [3.0, 3.02, 2.94, 2.83, 2.72, 2.66, 2.66], "Al174–H286": [1.71, 1.72, 1.73, 2.04, 2.45, 2.85, 3.06], "O177–Al200": [2.65, 2.7, 2.65, 2.6, 2.55, 2.43, 2.02], "Al218–H286": [1.65, 1.67, 1.7, 1.72, 2.01, 2.25, 2.3], "Al228–O278": [1.88, 1.97, 2.12, 2.4, 2.51, 2.48, 2.32], "O278–H286": [2.56, 2.4, 1.99, 1.32, 0.98, 0.97, 0.97]}}, "r²SCAN": {"distance_along_it_angstrom": [0.0, 0.5, 1.11, 1.67, 2.18, 2.76, 3.3], "uncorrected_energy_eV": [0.0, 0.1, 0.89, 2.06, 1.36, 1.03, 0.94], "lengths_angstrom": {"O155–Al228": [2.35, 2.15, 2.05, 1.96, 1.91, 1.92, 1.95], "Al174–O177": [2.06, 2.05, 2.13, 2.21, 2.31, 2.53, 2.84], "Al174–Al218": [3.01, 3.01, 2.92, 2.81, 2.71, 2.65, 2.65], "Al174–H286": [1.71, 1.71, 1.75, 2.06, 2.45, 2.9, 3.07], "O177–Al200": [2.68, 2.72, 2.66, 2.61, 2.59, 2.44, 2.03], "Al218–H286": [1.66, 1.66, 1.69, 1.72, 1.99, 2.27, 2.31], "Al228–O278": [1.93, 1.98, 2.14, 2.38, 2.51, 2.45, 2.32], "O278–H286": [2.57, 2.38, 1.93, 1.32, 0.99, 0.97, 0.97]}}}, "hydrogen's_vibrations_in_r²SCAN": {"moving_atoms_with_all_others_held": ["H286"], "harmonic_modes_per_cm": {"start": [704, 1197, 1944], "top": ["1312i", 924, 1712], "end": [748, 929, 3540]}, "zero_point_energy_to_add_eV": {"barrier": {"H": -0.075, "D": -0.053}, "reverse_barrier": {"H": -0.16, "D": -0.113}, "reaction_energy": {"H": 0.085, "D": 0.06}}}, "rates": {"about": "Estimates as (kT/h) exp(−barrier/kT), with any zero-point term above, and with no entropy or tunnelling. They are for atoms that already lie as at that end, so the supply of a reactant isn't in them. A barrier under 0.15 eV has none, nor has a path with no top between its ends, or an end that is held or that lies over a dip. The isotope ratio is from the harmonic partition functions of the modes above. An error of 0.1 eV is a factor of 18 at 125 °C, and of 6 at 400 °C.", "forward at 125 °C": {"log10_per_second": {"HSE06": -11.8, "HISS": -15.5, "r²SCAN": -12.1}, "spread_in_decades": 3.7, "rate_over_that_with_D_for_every_moving_H": 2.0}, "forward at 400 °C": {"log10_per_second": {"HSE06": -1.5, "HISS": -3.7, "r²SCAN": -1.6}, "spread_in_decades": 2.2, "rate_over_that_with_D_for_every_moving_H": 1.6}, "reverse at 125 °C": {"log10_per_second": {"HSE06": -1.3, "HISS": -2.9, "r²SCAN": 0.8}, "spread_in_decades": 3.7, "rate_over_that_with_D_for_every_moving_H": 4.2}, "reverse at 400 °C": {"log10_per_second": {"HSE06": 4.8, "HISS": 3.8, "r²SCAN": 6.0}, "spread_in_decades": 2.2, "rate_over_that_with_D_for_every_moving_H": 2.5}}, "electrons_in_HSE06": {"gap of GaN, eV": 3.21, "start": {"iao_charges": {"H286": -0.28, "Al174": 1.26, "Al218": 1.29, "Al178": 1.33, "O278": -0.9}, "localised orbitals over the valence edge of GaN": [{"eV": 5.42, "spin": "both", "filling": 0.0, "largest_shares": {"H286": 0.09, "Al174": 0.05, "Al178": 0.04, "O281": 0.03}}]}, "top": {"iao_charges": {"H286": 0.18, "Al174": 1.01, "Al218": 1.12, "Al178": 1.26, "O278": -0.84}, "localised orbitals over the valence edge of GaN": [{"eV": 0.24, "spin": "both", "filling": 1.0, "largest_shares": {"H286": 0.21, "O278": 0.21, "Al174": 0.13, "Al218": 0.11}}, {"eV": 5.05, "spin": "both", "filling": 0.0, "largest_shares": {"Al174": 0.07, "H286": 0.07, "Al218": 0.03, "O278": 0.03}}]}, "end": {"iao_charges": {"H286": 0.41, "Al174": 0.96, "Al218": 0.96, "Al178": 1.23, "O278": -0.73}, "localised orbitals over the valence edge of GaN": [{"eV": 0.17, "spin": "both", "filling": 1.0, "largest_shares": {"Al174": 0.25, "Al218": 0.24, "O175": 0.06, "Al178": 0.06}}]}}, "ends_in_HSE06": {"start": [{"atom": "H286", "bonds_angstrom": {"Al218": 1.655, "Al174": 1.71}, "bond_angles_degrees": [126.3]}, {"atom": "Al174", "bonds_angstrom": {"H286": 1.71, "O206": 1.766, "O169": 1.775, "O217": 1.916, "O177": 2.059}}, {"atom": "Al218", "bonds_angstrom": {"H286": 1.655, "O278": 1.714, "O274": 1.745, "O175": 1.782}, "bond_angles_degrees": [93.1, 98.7, 112.0, 115.4, 117.2, 118.1]}, {"atom": "Al178", "bonds_angstrom": {"O197": 1.752, "O170": 1.758, "O281": 1.853, "O217": 1.899}, "bond_angles_degrees": [95.1, 102.2, 104.9, 110.6, 115.1, 124.3]}, {"atom": "O278", "bonds_angstrom": {"Al218": 1.714, "Al200": 1.86, "Al228": 1.883}, "bond_angles_degrees": [95.5, 127.6, 129.0]}], "end": [{"atom": "H286", "bonds_angstrom": {"O278": 0.968}}, {"atom": "Al174", "bonds_angstrom": {"O169": 1.8, "O206": 1.805, "O217": 1.806, "Al218": 2.656}, "bond_angles_degrees": [95.9, 106.9, 107.0, 109.8, 112.1, 121.9]}, {"atom": "Al218", "bonds_angstrom": {"O274": 1.8, "O175": 1.83, "O278": 1.854, "Al174": 2.656}, "bond_angles_degrees": [86.4, 95.1, 100.8, 109.6, 110.2, 151.5]}, {"atom": "Al178", "bonds_angstrom": {"O197": 1.771, "O170": 1.777, "O281": 1.864, "O217": 1.953}, "bond_angles_degrees": [93.6, 94.4, 104.0, 111.0, 118.9, 125.3]}, {"atom": "O278", "bonds_angstrom": {"H286": 0.968, "Al218": 1.854, "Al200": 2.018}, "bond_angles_degrees": [98.2, 105.0, 123.3]}]}, "near_atoms_in_HSE06_angstrom": {"start": {"H286": [-0.27, -0.32, 1.27], "O278": [1.06, 0.92, -0.53], "Al218": [1.01, 0.73, 1.17], "Al174": [-0.27, -1.96, 0.78], "O177": [1.61, -1.9, -0.07], "O206": [-0.72, -2.34, -0.89], "Al178": [-2.4, 0.27, 1.34], "O197": [-2.49, 0.97, -0.26], "Al200": [2.13, 0.05, -1.77], "O157": [0.8, -0.97, -2.57], "O175": [2.14, -0.43, 1.92], "O217": [-2.09, -1.6, 1.25], "O274": [0.84, 2.26, 2.0], "O281": [-1.65, 1.12, 2.81], "O158": [-0.68, 2.26, -2.4], "Al228": [0.9, 2.52, -1.51], "Al230": [-2.09, 2.5, -1.19], "Al255": [3.24, -1.24, 0.7], "O162": [2.11, 1.62, -2.63], "O232": [3.66, 0.06, -0.59], "O171": [1.99, 3.4, -0.43], "O215": [0.53, 0.27, 3.91], "Al241": [1.87, -0.85, 3.63], "Al273": [-1.27, -0.13, 4.16], "O155": [1.13, 4.81, -2.5]}, "top, those over 0.1 Å from the start": {"H286": [0.0, 0.0, 0.0], "O278": [0.96, 0.79, -0.46], "Al218": [0.89, 0.65, 1.31], "Al174": [-0.31, -1.86, 0.79], "O177": [1.7, -1.95, -0.13], "Al228": [0.93, 2.85, -1.68], "O171": [2.01, 3.31, -0.37], "O155": [1.29, 4.6, -2.5]}, "end, those over 0.1 Å from the start": {"H286": [0.03, 0.5, -0.9], "O278": [0.84, 0.85, -0.51], "Al218": [0.7, 0.49, 1.3], "Al174": [-0.54, -1.84, 0.99], "O177": [1.92, -1.64, -0.45], "O206": [-0.69, -2.3, -0.75], "Al200": [2.16, -0.09, -1.72], "O217": [-2.31, -1.64, 1.28], "O274": [0.78, 2.16, 1.98], "Al228": [0.99, 2.82, -1.73], "Al255": [3.31, -1.16, 0.65], "O232": [3.74, 0.16, -0.63], "O171": [2.01, 3.28, -0.37], "O155": [1.32, 4.58, -2.5]}}, "other_routes_in_r²SCAN": ["Its top lies 0.09 eV over the given one's."], "run_times": ["r²SCAN relaxation in our DFT code (285 atoms): 92 s on 16 vCPUs (AMD EPYC).", "r²SCAN single point with a search for lower states in our DFT code (285 atoms): 141 s on 16 vCPUs (AMD EPYC).", "sketches of the reaction's routes from a model of springs: 3 s on 2 vCPUs (AMD EPYC).", "searches for saddles and their ends with a learned potential, and not DFT (285 atoms): 43 s on one shared H100.", "r²SCAN single point in our DFT code, 4 runs (285 atoms): 53 to 102 s each on 16 vCPUs (AMD EPYC, Intel Xeon).", "r²SCAN relaxation of a reaction's end in our DFT code, 7 runs (285 atoms): 88 to 260 s each on 16 vCPUs (AMD EPYC, AMD EPYC 9755, Intel Xeon, Intel Xeon 6975P-C).", "r²SCAN relaxation of a reaction's end in our DFT code (285 atoms): 11 s on one H100.", "r²SCAN elastic band in our DFT code, 2 runs (285 atoms): 2,082 to 5,809 s each on 16 vCPUs (Intel Xeon).", "r²SCAN single point with a search for lower states in our DFT code, 3 runs (285 atoms): 12 to 19 s each on one H100.", "HSE06 relaxation in our DFT code (285 atoms): 342 s on 16 vCPUs (AMD EPYC).", "HSE06 single point with a search for lower states in our DFT code (285 atoms): 611 s on 32 vCPUs (AMD EPYC).", "HSE06 relaxation of a reaction's end in our DFT code, 2 runs (285 atoms): 15 to 31 s each on one H100.", "HSE06 elastic band in our DFT code (285 atoms): 111 s on one H100.", "HSE06 single point with a search for lower states in our DFT code, 3 runs (285 atoms): 39 to 48 s each on one H100.", "HISS single point with a search for lower states in our DFT code, 3 runs (285 atoms): 53 to 63 s each on one H100.", "HISS single point with a search for lower states in our DFT code (285 atoms): 607 s on 32 vCPUs (AMD EPYC).", "r²SCAN displacements of hydrogen in our DFT code, 3 runs (285 atoms): 186 to 407 s each on 16 vCPUs (AMD EPYC, Intel Xeon)."]}